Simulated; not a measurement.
{"formula": "Sr4V3O10", "space_group": "Immm", "property": "core-level binding energy in X-ray photoemission", "of": {"line": "Sr 3d5/2"}, "method": {"name": "r²SCAN+U (U = 1 eV on V) without the valence electrons' spin–orbit coupling, with a core electron lifted to the Fermi level on one atom in a supercell of 102 atoms, and the valence electrons relaxed (ΔSCF)", "program": "dft", "known_error": "We have set no line with a U against a measurement. Without one, r²SCAN's own energies in crystals with a gap were usually too high, by up to 1.3 eV for a 1s line and 3.8 for others."}, "notes": ["The spins were started in the crystal's antiferromagnetic order.", "The sites of Sr are numbered as the structure lists them, and a value without a site is the mean over its atoms.", "The energies are the calculation's own, with no measured line to set their scale. In the supercell, the DFT code's search for a lower state of the electrons was off. Satellites, vibrations and surfaces are left out.", "The remaining notes are on the crystal's structure and ground state.", "r²SCAN+U can choose the wrong magnetic order, or give one to a crystal that really has none.", "A U can give moments to a compound with one d electron that really has none, as it does the metal SrVO₃, and VO₂, whose ions really pair.", "With a U, an order of the d orbitals can distort a crystal far more than it really does."], "caution": "Some of these results are doubtful; see the notes after them.", "values": {"binding_energy_from_the_fermi_level_eV": 132.98, "binding_energy_from_the_fermi_level_by_site_eV": {"Sr1": 132.9, "Sr2": 133.06}, "counted_from": "the Fermi level"}, "structure": {"cell": {"a": 3.845, "b": 3.898, "c": 27.657}, "sites": [["Sr", "4i", 0, 0, 0.2988], ["Sr", "4i", 0, 0, 0.4307], ["V", "2a", 0, 0, 0], ["V", "4i", 0, 0, 0.1389], ["O", "2b", 0, 0.5, 0.5], ["O", "2d", 0.5, 0, 0.5], ["O", "4i", 0, 0, 0.0718], ["O", "4i", 0, 0, 0.2078], ["O", "4j", 0.5, 0, 0.1389], ["O", "4j", 0.5, 0, 0.3609]], "relaxed_in": "r²SCAN+U (U = 1 eV on V)", "starting_structure": "a calculated one from the Materials Project"}, "ground_state": {"method": "r²SCAN+U", "program": "dft", "energy_above_hull_meV_per_atom": 10, "magnetic_order": "antiferromagnetic", "kind_of_order_is_decided_in_this_method": false}, "notes_on_the_results": {"notes": ["A magnetic oxide or halide that has no gap here may be a false metal, whose orbitals can rearrange throughout the supercell once the hole lowers the symmetry, and so make the hole too cheap. A cell of 34 atoms gives the same cost within 0.2 eV, which shows no sign of such a rearrangement. It doesn't tell whether the real crystal has a gap.", "The DFT code warns that with a hole the electrons may not have ended in the intended state or in the lowest, so that energy is less sure.", "The remaining notes are on the crystal's structure and ground state.", "The crystal's structure is within 0.1 Å of space group I4/mmm.", "The crystal's relaxation began in space group I4/mmm with 17 atoms in the primitive cell, and didn't keep that symmetry.", "The magnetic order is undecided, since the states that were compared may fill their orbitals differently.", "The crystal comes out as a metal with its U, which suits insulators: a U favours moments, and an order of charges or orbitals that would open a gap can be missed."]}, "run_times": {"this_property": ["r²SCAN+U single point, 2 runs (34 atoms, 60 k-points, spin-polarised): 25 to 30 s each on 16 vCPUs (AMD EPYC).", "r²SCAN+U ΔSCF core-level binding energy from a ground state and a core-hole run, 4 runs (spin-polarised): from 2.2 min (34 atoms, 60 k-points) to 24 min (102 atoms, 20 k-points) on 16 vCPUs (AMD EPYC), summing to 51 min.", "r²SCAN single point (34 atoms, 60 k-points, spin-polarised): 50 s on 16 vCPUs (AMD EPYC).", "r²SCAN ΔSCF core-level binding energy from a ground state and a core-hole run, 2 runs (102 atoms, 20 k-points, spin-polarised): 16 to 19 min each on 16 vCPUs (AMD EPYC).", "Together these used 23 vCPU-hours."]}}